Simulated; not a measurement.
{"formula": "CuMnSnS4", "space_group": "Imma", "property": "phonon spectrum", "method": {"name": "harmonic phonons by finite displacements in r²SCAN", "program": "The DFT code for the forces and phonopy 4.13 for the interpolation, with our own scripts for the force constants and sums", "known_error": "In our tests on crystals that r²SCAN makes magnetic metals, the highest optical frequency at Γ, without any longitudinal shift, was typically 4% from the measured one and at worst 19% (12 crystals), but it gave a stable ferromagnet (hcp Co) a large imaginary mode in two programs."}, "notes": ["The force constants are from frozen waves at 5 distinct wavevectors, on a superlattice that is at least 14 Å across.", "The electrons are smeared by 0.15 eV, which weakens any anomaly that comes from the Fermi surface.", "The sums over the modes are given whether or not the crystal survives to each temperature, and leave out anharmonicity, thermal expansion, the electrons' part and the spins' part.", "The k-points can move a metal's low modes far: in our tests a denser mesh raised one by half in one metal, and made a large imaginary one real in another.", "An instability that the Fermi surface causes between the calculated wavevectors could be missed, as could a weak one to a uniform strain.", "The Debye temperature is that of a Debye spectrum with the same mean frequency, and can lie far from the usual one, which rests on the sound waves.", "The dispersion's lines are in the reciprocal axes of the conventional cell, and run from Γ up to the wave that doubles the primitive cell. A point with * is interpolated, which is least sure for the lowest branches, and can make a real mode imaginary.", "Wavevectors q are in the reciprocal axes of the conventional cell.", "The values leave out spin–orbit coupling.", "The remaining notes are on the crystal's structure and ground state.", "Without a U, r²SCAN can turn an insulating sulfide or selenide with moments into a metal, as r²SCAN did GaV₄S₈ in our tests, though most such metals had no gap in HSE06 either.", "r²SCAN can give a metal moments that are too large, or that the real one lacks, and can choose the wrong order."], "values": {"has_imaginary_modes": false, "highest_frequency_cm-1": 362, "optical_frequencies_at_gamma_cm-1": [72, 73, 90, 91, 92, 98, 105, 105, 107, 120, 129, 136, 161, 173, 185, 187, 193, 194, 218, 219, 225, 240, 245, 245, 247, 255, 259, 260, 260, 292, 292, 293, 306, 313, 318, 323, 323, 355, 362], "frequencies_at_zone_boundary_cm-1": {"q = (1/2, 0, 1/2)": [47, 48, 71, 74, 80, 92, 95, 96, 104, 108, 111, 136, 144, 160, 163, 169, 174, 178, 192, 198, 198, 207, 218, 222, 227, 240, 242, 242, 244, 248, 278, 280, 281, 286, 304, 307, 314, 315, 321, 332, 345, 354], "q = (0, 1/2, 1/2)": [58, 58, 59, 60, 83, 94, 100, 105, 110, 113, 125, 135, 136, 141, 156, 166, 174, 176, 178, 178, 199, 210, 230, 232, 241, 242, 247, 252, 253, 262, 271, 271, 277, 280, 297, 304, 306, 310, 317, 333, 348, 353], "q = (0, 0, 1)": [62, 71, 82, 86, 89, 94, 98, 102, 108, 110, 111, 125, 137, 144, 163, 164, 166, 167, 173, 194, 201, 216, 216, 221, 228, 246, 249, 250, 257, 257, 263, 278, 283, 284, 292, 311, 311, 318, 326, 334, 339, 343], "q = (1/2, 1/2, 0)": [73, 73, 74, 74, 94, 94, 107, 107, 109, 109, 122, 122, 142, 142, 149, 149, 166, 166, 182, 182, 211, 211, 230, 230, 234, 234, 249, 249, 260, 260, 275, 275, 278, 278, 306, 306, 311, 311, 332, 332, 340, 340]}, "dispersion_cm-1": {"(ζ, 0, 0)": {"ζ = 0": [0, 0, 0, 72, 73, 90, 91, 92, 98, 105, 105, 107, 120, 129, 136, 161, 173, 185, 187, 193, 194, 218, 219, 225, 240, 245, 245, 247, 255, 259, 259, 260, 292, 292, 293, 306, 313, 318, 323, 323, 355, 362], "ζ = 1/2*": [44, 65, 80, 82, 84, 88, 92, 94, 99, 103, 114, 132, 137, 158, 160, 175, 180, 184, 188, 198, 201, 207, 216, 217, 222, 233, 241, 246, 247, 254, 276, 278, 285, 287, 305, 311, 314, 315, 318, 332, 348, 350], "ζ = 1": [62, 71, 82, 86, 89, 94, 98, 102, 108, 110, 111, 125, 137, 144, 163, 164, 166, 167, 173, 194, 201, 216, 216, 221, 228, 246, 249, 250, 257, 257, 263, 278, 283, 284, 292, 311, 311, 318, 326, 334, 339, 343]}, "(0, ζ, 0)": {"ζ = 0": [0, 0, 0, 72, 73, 90, 91, 92, 98, 105, 105, 107, 120, 129, 136, 161, 173, 185, 187, 193, 194, 218, 219, 225, 240, 245, 245, 247, 255, 259, 259, 260, 292, 292, 293, 306, 313, 318, 323, 323, 355, 362], "ζ = 1/2*": [53, 62, 68, 79, 86, 96, 100, 106, 106, 111, 119, 122, 129, 138, 166, 169, 172, 175, 177, 193, 195, 209, 210, 233, 238, 248, 250, 253, 259, 265, 270, 272, 277, 278, 299, 303, 305, 305, 326, 327, 350, 350], "ζ = 1": [62, 71, 82, 86, 89, 94, 98, 102, 108, 110, 111, 125, 137, 144, 163, 164, 166, 167, 173, 194, 201, 216, 216, 221, 228, 246, 249, 250, 257, 257, 263, 278, 283, 284, 292, 311, 311, 318, 326, 334, 339, 343]}, "(0, 0, ζ)": {"ζ = 0": [0, 0, 0, 72, 73, 90, 91, 92, 98, 105, 105, 107, 120, 129, 136, 161, 173, 185, 187, 193, 194, 218, 219, 225, 240, 245, 245, 247, 255, 259, 259, 260, 292, 292, 293, 306, 313, 318, 323, 323, 355, 362], "ζ = 1/2*": [45, 46, 71, 74, 79, 79, 94, 98, 98, 104, 114, 115, 132, 137, 164, 164, 180, 181, 185, 191, 195, 205, 211, 217, 228, 245, 246, 250, 254, 256, 272, 272, 283, 290, 293, 309, 312, 315, 324, 325, 351, 355], "ζ = 1": [62, 71, 82, 86, 89, 94, 98, 102, 108, 110, 111, 125, 137, 144, 163, 164, 166, 167, 173, 194, 201, 216, 216, 221, 228, 246, 249, 250, 257, 257, 263, 278, 283, 284, 292, 311, 311, 318, 326, 334, 339, 343]}}, "density_of_states": {"bin_width_cm-1": 20, "percent_of_modes": [0, 1, 2, 6, 9, 8, 5, 4, 7, 6, 6, 6, 10, 7, 4, 9, 5, 5, 0]}, "mean_frequency_cm-1": 201, "mean_frequency_by_element_cm-1": {"Cu": 121, "Mn": 177, "Sn": 133, "S": 244}, "debye_temperature_of_the_mean_frequency_K": 385, "widest_gap_cm-1": 0, "zero_point_energy_meV_per_atom": 37.4, "vibrational_free_energy_meV_per_atom": {"50 K": 37, "100 K": 34, "200 K": 18, "298 K": -8, "600 K": -130, "1000 K": -351}, "vibrational_entropy_J_per_K_mol_atoms": {"50 K": 2.7, "100 K": 9.1, "200 K": 21.1, "298 K": 29.9, "600 K": 46.5, "1000 K": 59.0}, "isochoric_heat_capacity_J_per_K_mol_atoms": {"50 K": 5.6, "100 K": 13.4, "200 K": 20.6, "298 K": 22.8, "600 K": 24.4, "1000 K": 24.7}, "isochoric_specific_heat_at_298_K_J_per_g_K": 0.437, "mean_on_site_force_constant_N_per_m": {"Cu": 65, "Mn": 117, "Sn": 165, "S": 122}, "rms_displacement_along_one_axis_at_298_K_Å": {"Cu": 0.111, "Mn": 0.093, "Sn": 0.091, "S": 0.092}, "rms_displacement_along_one_axis_at_0_K_Å": {"Cu": 0.05, "Mn": 0.046, "Sn": 0.038, "S": 0.051}, "rms_displacement_by_axis_at_298_K_Å": {"Cu": {"a": 0.116, "b": 0.106, "c": 0.111}, "Mn": {"a": 0.089, "b": 0.094, "c": 0.094}, "Sn": {"a": 0.096, "b": 0.084, "c": 0.094}, "S": {"a": 0.092, "b": 0.09, "c": 0.095}}}, "structure": {"cell": {"a": 7.166, "b": 7.311, "c": 10.295}, "sites": [["Cu", "4e", 0, 0.25, 0.6369], ["Mn", "4c", 0.25, 0.25, 0.25], ["Sn", "4a", 0, 0, 0], ["S", "8h", 0, 0.0164, 0.248], ["S", "8i", 0.2494, 0.25, 0.4942]], "relaxed_in": "r²SCAN", "starting_structure": "a calculated one from the Alexandria database"}, "ground_state": {"method": "r²SCAN", "program": "dft", "energy_above_hull_meV_per_atom": 3, "magnetic_order": "ferromagnetic"}, "notes_on_the_results": {"notes": ["The zone's boundary is listed only where a wave doubles the cell. The softest mode there has 50% of its kinetic energy on Sn, 27% on S and 15% on Cu. Sn moves furthest.", "The spectrum has no gap wider than 6 cm⁻¹.", "The forces are those of its calculated ferromagnetic order at 0 K."]}, "run_times": {"this_property": ["r²SCAN single point, 65 runs (spin-polarised): from 21 s (14 atoms, 6×6×6 k-mesh) to 3.5 min (28 atoms, 108 k-points) on 16 vCPUs, summing to 98 min.", "phonopy, phonon spectrum and thermal properties from given force constants (14 atoms): 2 s on 4 vCPUs (AMD EPYC).", "phonopy, phonon density of states from given force constants (14 atoms): 2 s on 4 vCPUs (AMD EPYC).", "phonopy, phonon dispersion from given force constants (14 atoms): 2 s on 4 vCPUs (AMD EPYC).", "Together these used 26 vCPU-hours."]}}